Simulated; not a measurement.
{"formula": "TiTa2C3", "space_group": "Immm", "property": "surface energy and work function", "of": {"face": "(0 1 1)", "termination": "half a plane of Ti, with C at 0.66 Å beneath it as cut"}, "method": {"name": "r²SCAN on a slab", "program": "dft", "known_error": "In our r²SCAN tests, work functions were 0.2 eV too low on average and up to 0.7 (37 faces of 16 crystals), and five elements' mean surface energies within 21% of measurement; compounds' are untested."}, "notes": ["The surface stress is rough: in our test on one face of a metal, it went from 0.8 to 1.9 N/m with the mesh and the thickness.", "The cut leaves half of one plane on each side, and a face that ends in a whole plane can have very different values.", "The cut breaks 30.8 Ti–Ta (3.12 to 3.15 Å), 18.5 Ti–C (2.20 to 2.21 Å), 12.3 Ta–C (2.21 Å), 12.3 Ta–Ta (3.14 Å) and 6.2 Ti–Ti (3.13 Å) bonds per nm², for the two new faces together.", "The slab is bare and stoichiometric. A learned potential (PET-OMat) chose its cut and starting positions, from which r²SCAN relaxed it. A reconstruction may have been missed, and no other thickness was tried.", "The values leave out spin–orbit coupling."], "structure": {"cell": {"a": 3.129, "b": 4.416, "c": 9.382}, "sites": [["Ti", "2a", 0, 0, 0], ["Ta", "4i", 0, 0, 0.3353], ["C", "2d", 0.5, 0, 0.5], ["C", "4j", 0.5, 0, 0.1646]], "relaxed_in": "r²SCAN", "starting_structure": "a calculated one from the Alexandria database", "slab": {"atoms": 48, "thickness_A": 16.0, "surface_cell": {"a": 5.42, "b": 6.26, "gamma": 106.8}}}, "values": {"surface_energy_J_per_m2": 2.95, "work_function_eV": 2.71, "tensile_surface_stress_averaged_over_directions_N_per_m": -0.1, "outer_atoms_move_out_from_slab_middle_A": {"Ti": -0.18}}, "ground_state": {"method": "r²SCAN", "program": "dft", "energy_above_hull_meV_per_atom": 0, "magnetic_order": "none"}, "notes_on_the_results": {"notes": ["Another cut of this face gives 3.17 J/m², as the mean of its two sides."]}, "run_times": {"this_property": ["The learned potential PET-OMat, first guess at the structure, which DFT may not use (6 atoms): 9 s on 4 vCPUs (AMD EPYC).", "The learned potential PET-OMat, screening and relaxations of candidate slabs, 3 runs (at most 112 atoms): from 31 s (1 face) to 1.7 min (14 faces) on 16 vCPUs (AMD EPYC), summing to 2.8 min.", "r²SCAN relaxation in a fixed cell (30 atoms, 81 k-points, cell with vacuum, 6 steps): 25 s on 16 vCPUs (AMD EPYC).", "r²SCAN single point, 2 runs: 28 s (6 atoms, 3,120 k-points) and 1.7 min (30 atoms, 104 k-points, cell with vacuum) on 4 vCPUs.", "r²SCAN relaxation in a fixed cell, 3 runs (cell with vacuum): from 51 s (36 atoms, 54 k-points, 5 steps) to 64 s (48 atoms, 42 k-points, 5 steps) on 16 vCPUs (Intel Xeon), summing to 2.9 min.", "r²SCAN single point, 5 runs: from 28 s (12 atoms, 1,638 k-points) to 1.7 min (48 atoms, 90 k-points, cell with vacuum) on 16 vCPUs (Intel Xeon), summing to 4.7 min.", "r²SCAN single point (6 atoms, 3,060 k-points): 1.9 min on 4 vCPUs (Intel Xeon).", "Together these used 3.1 vCPU-hours.", "These runs were for 4 cuts of its faces together."]}}